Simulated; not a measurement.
{"formula": "Ni4RhCu3", "space_group": "P2/c", "property": "magnetic ground state among collinear orders", "method": {"name": "r²SCAN", "program": "dft", "known_error": "On metals of V to Ni other than oxides and halides in our tests, it told rightly whether a magnet has a net moment or is an antiferromagnet in 82 of 96, made strong magnets' net moments 14% too large on average, and gave moments to 13 of 22 that have no magnetic order. Its competing phases and elements may have used any of our builds. Put on one zero, their energies agreed within 0.13 meV per atom in nine of ten, but about one magnetic run in fifty ended in another state."}, "notes": ["The moments are spins alone, and a site's is that within a sphere whose radius is about 0.4 of its atom's shortest bond.", "A label such as Ni1 counts that element's sites, in the structure's order.", "Moments that are too large can reverse the polarisation's sign, as they do in iron.", "In our tests r²SCAN made most magnetic metals' net moments too large, a few by over half. A weak moment can be several times too large, and even a large one may not be real."], "caution": "Some of these results are doubtful; see the notes after them.", "values": {"magnetic_order": "ferromagnetic", "kind_of_order_is_decided_in_this_method": true, "net_moment_μB_per_formula_unit": 3.17, "magnetisation_T": 0.41, "site_moments_μB": {"Ni1": 0.67, "Ni2": 0.7, "Ni3": 0.74, "Rh": 0.5, "Cu1": 0.04}, "spin_polarisation_at_fermi_level_percent": -58, "list_of_orders": [{"order": "parallel spins", "energy_meV_per_magnetic_atom": 0}, {"order": "spins opposed in none of the Ni3–Ni3 pairs at 2.48 Å, none of the Ni1–Ni3 pairs at 2.49 Å and all of the Ni1–Rh pairs at 2.57 Å (0.3 μB on Rh)", "energy_meV_per_magnetic_atom": 16.1}, {"order": "spins opposed in all of the Ni3–Ni3 pairs at 2.48 Å, none of the Ni1–Ni3 pairs at 2.49 Å and none of the Ni1–Rh pairs at 2.57 Å (0.5 μB on Ni)", "energy_meV_per_magnetic_atom": 41}]}, "structure": {"cell": {"a": 4.355, "b": 5.071, "c": 8.36, "beta": 100.42}, "sites": [["Ni", "2e", 0, 0.1261, 0.25], ["Ni", "2f", 0.5, 0.8828, 0.25], ["Ni", "4g", 0.249, 0.1172, 0.9983], ["Rh", "2e", 0, 0.632, 0.25], ["Cu", "2f", 0.5, 0.3672, 0.25], ["Cu", "4g", 0.2558, 0.3723, 0.5003]], "relaxed_in": "r²SCAN", "starting_structure": "a calculated one from the Alexandria database"}, "ground_state": {"method": "r²SCAN", "program": "dft", "energy_above_hull_meV_per_atom": 55}, "notes_on_the_results": {"notes": ["By their coarse meshes of k-points, the list's energies can be several meV off.", "The polarisation is averaged over about 0.1 eV, and is negative since it favours the minority spin.", "This is the lowest state found from 34 collinear starts. The list's distances and energies, per Ni or Rh atom, are from rougher runs with fewer k-points, on the structure relaxed from parallel spins. With the two compared states relaxed and with the full k-points, the best other state lies 15.5 meV per Ni or Rh atom higher. The list leaves out further states, from +50 up."]}}